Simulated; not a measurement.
{"formula": "SrMgSi", "space_group": "Pnma", "property": "infrared spectrum", "method": {"name": "r²SCAN, from the harmonic vibrations at Γ and the Born charges", "program": "dft", "known_error": "In our tests of r²SCAN on 200 measured infrared and Raman lines of 41 crystals, half of the frequencies were within 1.6% and nine in ten within 7%, soft ones worst, but no intensity was compared with a measurement."}, "notes": ["By symmetry, the optical modes are 6Ag + 3B1g + 6B2g + 3B3g, seen in Raman spectra alone; 5B1u + 2B2u + 5B3u, seen in infrared spectra alone; and 3Au, seen in neither.", "Only a few kinds of bond are examined in naming a mode's motion, so it may also stretch others.", "The lines are at their harmonic, transverse frequencies. Stability away from Γ wasn't calculated. Intensities are areas, averaged over directions and for a mole of the formula as it's written. A relative one has the largest as 100, and is null where symmetry forbids the line. Brackets give the direction of the field that is absorbed. Only the main shares of the kinetic energy are given.", "The remaining notes are on the crystal's structure and ground state.", "A real form can lie above another if it is made at high pressure or temperature. DFT can also misrank two forms, as r²SCAN puts rutile above anatase, and hcp Co above bcc."], "caution": "Some of these results are doubtful; see the notes after them.", "values": {"infrared_active_lines": 12, "strongest_line_cm-1": null}, "structure": {"cell": {"a": 7.82, "b": 4.597, "c": 8.476}, "sites": [["Sr", "4c", 0.0139, 0.25, 0.1843], ["Mg", "4c", 0.1427, 0.25, 0.5646], ["Si", "4c", 0.2824, 0.25, 0.8923]], "relaxed_in": "r²SCAN", "starting_structure": "a calculated one from the Materials Project"}, "ground_state": {"method": "r²SCAN", "program": "dft", "energy_above_hull_meV_per_atom": 12, "magnetic_order": "none"}, "notes_on_the_results": {"notes": ["In r²SCAN the least direct gap is only 0.27 eV, under our limit of 0.3 eV, below which the response to a field may not be converged. So the spectrum's numbers are only as calculated, and none but the number of lines counts as a value.", "The Born charges, as means over directions and each element's atoms, are 2.33 for Sr, 1.60 for Mg and −3.93 for Si. A line's dipole needn't follow from the mean Born charges, since their principal values run from 1.28 to 1.88 for Mg.", "The highest longitudinal wave lies at 313 cm⁻¹.", "The remaining notes are on the crystal's structure and ground state.", "The crystal lies 12 meV per atom above another structure of this formula, one built by analogy with a form of BaMgSi, in space group P4/nmm.", "In r²SCAN, a gap as narrow as this crystal's is often half the real one, or less."]}, "run_times": {"this_property": ["r²SCAN DFPT Γ-point phonons, permittivity and Born charges with their ground state (12 atoms, 128 k-points, 686-point k-mesh for the density and further k-points of its own for the field's response): 1.8 min on 16 vCPUs (AMD EPYC)."]}}